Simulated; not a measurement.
{"formula": "NbMoFe4", "space_group": "F-43m", "property": "Bader charges", "method": {"name": "r²SCAN, with Bader's analysis of the density", "program": "our DFT code", "known_error": "In our tests on over 100 crystals, our DFT code's and VASP's mean charges of an element differed by 0.01 e in the median, and by about 0.3 e at most, in perchlorates, where our DFT code's match a calculation with all the electrons."}, "notes": ["A Bader charge is not an oxidation state: in a salt it's usually smaller, and in an alloy it also counts how the atoms share the space.", "Our own script averages the atoms' charges, and gives any maximum of the density on a bond between two like atoms of a non-metal or metalloid to those atoms.", "Electrons between the atoms, as in an electride, count as an atom's unless the density has a maximum there.", "The remaining notes are on the crystal's structure and ground state.", "r²SCAN puts the magnetic metals Cr, Fe and Co too low in energy beside many of their compounds, so one that has been made can seem unstable, most of all where that element is among its competing phases.", "r²SCAN can give a metal moments that are too large, or that the real one lacks, and can choose the wrong order."], "values": {"mean_charges_e": {"Nb": 1.01, "Mo": 0.11, "Fe": -0.28}, "mean_basin_volumes_Å3": {"Nb": 14.2, "Mo": 16.6, "Fe": 12.3}}, "structure": {"cell": {"a": 6.839}, "sites": [["Nb", "4a", 0, 0, 0], ["Mo", "4c", 0.25, 0.25, 0.25], ["Fe", "16e", 0.6247, 0.6247, 0.6247]], "relaxed_in": "r²SCAN", "starting_structure": "a calculated one from the Alexandria database"}, "ground_state": {"method": "r²SCAN", "program": "our DFT code", "energy_above_hull_meV_per_atom": 88, "magnetic_order": "ferromagnetic"}, "run_times": {"this_property": ["Our DFT code, r²SCAN single point with Bader charges (6 atoms, 10×10×10 k-mesh, spin-polarised): 35 s on 4 vCPUs (AMD EPYC)."]}}